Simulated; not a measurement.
{"formula": "HoAl3", "space_group": "R-3m", "property": "Bader charges", "method": {"name": "r²SCAN, with Bader's analysis of the density", "program": "our DFT code", "known_error": "In our tests on ten compounds of lanthanides with 4f in the core, our DFT code's charge on the lanthanide was 0.03 to 0.08 e higher than VASP's, and no other element's differed by more."}, "notes": ["Sites are numbered by element in the order of the structure's list, and are given only where an element's atoms differ by 0.05 e or more.", "A Bader charge is not an oxidation state: in a salt it's usually smaller, and in an alloy it also counts how the atoms share the space.", "Our own script averages the atoms' charges, and gives any maximum of the density on a bond between two like atoms of a non-metal or metalloid to those atoms.", "Electrons between the atoms, as in an electride, count as an atom's unless the density has a maximum there.", "The remaining notes are on the crystal's structure and ground state.", "Ho is calculated as trivalent, with its 4f electrons held in the core, so their moment and levels are left out. Its PAW file is pslibrary's, regenerated with an added f projector that was set by agreement with VASP."], "structure": {"cell": {"a": 6.052, "c": 35.683}, "sites": [["Ho", "3a", 0, 0, 0], ["Ho", "6c", 0, 0, 0.131], ["Ho", "6c", 0, 0, 0.4001], ["Al", "9e", 0.5, 0, 0], ["Al", "18h", 0.1495, 0.8505, 0.7328], ["Al", "18h", 0.1638, 0.8362, 0.1998]], "relaxed_in": "r²SCAN", "starting_structure": "a calculated one from the Materials Project"}, "values": {"mean_charges_e": {"Ho": 1.15, "Al": -0.38}, "charges_of_unlike_sites_e": {"Al1": -0.33, "Al2": -0.45, "Al3": -0.35}, "mean_basin_volumes_Å3": {"Ho": 16.8, "Al": 19.6}}, "ground_state": {"method": "r²SCAN", "program": "our DFT code", "energy_above_hull_meV_per_atom": 0, "magnetic_order_without_4f_moments": "none"}, "run_times": {"this_property": ["Our DFT code, r²SCAN single point with Bader charges (20 atoms, 256 k-points): 12 s on 16 vCPUs (AMD EPYC)."]}}